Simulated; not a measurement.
{"formula": "Ba5(BO3)3Br", "space_group": "C222_1", "property": "Raman spectrum", "method": {"name": "harmonic modes at Γ, from force constants, Born charges and Raman tensors by perturbation theory in r²SCAN, with Placzek's formula for a powder's areas at 532 nm and 300 K, off resonance", "program": "The DFT code, with our own scripts for the modes, their symmetries and their areas", "known_error": "In our tests on 40 insulators, half of 110 measured Raman lines were met within 1.4%, and nine in ten within 7%; the line of largest area was the one that is measured strongest in 8 of 10 crystals (whose spectra we took from memory), and no efficiency was set against a measured one."}, "notes": ["Strongest means of largest area. Widths aren't calculated, and a narrow line may stand taller.", "Only a few kinds of bond are examined in naming a mode's motion, so it may also stretch others.", "Stability away from Γ wasn't calculated.", "The remaining notes are on the crystal's structure and ground state.", "The gap in r²SCAN is typically 20 to 30% too narrow, by our tests."], "caution": "Some of these results are doubtful; see the notes after them.", "structure": {"cell": {"a": 10.537, "b": 14.842, "c": 8.071}, "sites": [["Ba", "4a", 0.2417, 0, 0], ["Ba", "4b", 0, 0.3599, 0.25], ["Ba", "4b", 0, 0.6385, 0.25], ["Ba", "8c", 0.1394, 0.1314, 0.4334], ["B", "4a", 0.6236, 0, 0], ["B", "8c", 0.192, 0.2091, 0.0299], ["O", "4a", 0.4913, 0, 0], ["O", "8c", 0.1201, 0.1489, 0.1198], ["O", "8c", 0.1402, 0.2914, 0.9861], ["O", "8c", 0.1829, 0.3124, 0.4878], ["O", "8c", 0.186, 0.4995, 0.8494], ["Br", "4b", 0, 0.9433, 0.25]], "relaxed_in": "r²SCAN", "starting_structure": "a calculated one from the Materials Project"}, "values": {"lines_allowed_by_symmetry": 105, "strongest_line_cm-1": 255, "strongest_line_percent_of_area": 12, "strongest_line_efficiency_1e-9_per_cm_per_sr": 17, "total_efficiency_1e-9_per_cm_per_sr": 140, "lines": [{"frequency_cm-1": 46, "symmetry": "B1", "area_percent_of_strongest": null, "kinetic_energy_and_motion": "Ba 74%, O 17%"}, {"frequency_cm-1": 52, "symmetry": "B3", "area_percent_of_strongest": 10, "kinetic_energy_and_motion": "Ba 79%"}, {"frequency_cm-1": 56, "symmetry": "B2", "area_percent_of_strongest": 7, "kinetic_energy_and_motion": "Ba 73%, Br 22%"}, {"frequency_cm-1": 58, "symmetry": "B1", "area_percent_of_strongest": 15, "kinetic_energy_and_motion": "Ba 85%"}, {"frequency_cm-1": 63, "symmetry": "B2", "area_percent_of_strongest": 3, "kinetic_energy_and_motion": "Ba 75%"}, {"frequency_cm-1": 64, "symmetry": "B1", "area_percent_of_strongest": 1, "kinetic_energy_and_motion": "Ba 76%"}, {"frequency_cm-1": 67, "symmetry": "B1", "area_percent_of_strongest": 6, "kinetic_energy_and_motion": "Ba 92%"}, {"frequency_cm-1": 67, "symmetry": "B3", "area_percent_of_strongest": 26, "kinetic_energy_and_motion": "Ba 86%"}, {"frequency_cm-1": 67, "symmetry": "A", "area_percent_of_strongest": 6, "kinetic_energy_and_motion": "Ba 71%, Br 26%"}, {"frequency_cm-1": 72, "symmetry": "B1", "area_percent_of_strongest": 5, "kinetic_energy_and_motion": "Ba 89%"}, {"frequency_cm-1": 74, "symmetry": "A", "area_percent_of_strongest": 6, "kinetic_energy_and_motion": "Ba 77%, Br 22%"}, {"frequency_cm-1": 76, "symmetry": "B3", "area_percent_of_strongest": 7, "kinetic_energy_and_motion": "Ba 86%"}, {"frequency_cm-1": 80, "symmetry": "B2", "area_percent_of_strongest": 6, "kinetic_energy_and_motion": "Ba 69%, O 22%"}, {"frequency_cm-1": 80, "symmetry": "A", "area_percent_of_strongest": 24, "kinetic_energy_and_motion": "Ba 68%, Br 21%"}, {"frequency_cm-1": 84, "symmetry": "B3", "area_percent_of_strongest": "<1", "kinetic_energy_and_motion": "Ba 89%"}, {"frequency_cm-1": 90, "symmetry": "B3", "area_percent_of_strongest": "<1", "kinetic_energy_and_motion": "Br 61%, Ba 34%"}, {"frequency_cm-1": 92, "symmetry": "B1", "area_percent_of_strongest": 1, "kinetic_energy_and_motion": "Ba 60%, Br 32%"}, {"frequency_cm-1": 94, "symmetry": "A", "area_percent_of_strongest": 2, "kinetic_energy_and_motion": "Ba 86%"}, {"frequency_cm-1": 97, "symmetry": "B2", "area_percent_of_strongest": 3, "kinetic_energy_and_motion": "Ba 86%"}, {"frequency_cm-1": 100, "symmetry": "B2", "area_percent_of_strongest": 3, "kinetic_energy_and_motion": "Ba 78%"}, {"frequency_cm-1": 106, "symmetry": "A", "area_percent_of_strongest": 22, "kinetic_energy_and_motion": "Ba 68%, Br 25%"}, {"frequency_cm-1": 108, "symmetry": "B1", "area_percent_of_strongest": 2, "kinetic_energy_and_motion": "Br 46%, Ba 45%"}, {"frequency_cm-1": 111, "symmetry": "B3", "area_percent_of_strongest": "<1", "kinetic_energy_and_motion": "Ba 84%"}, {"frequency_cm-1": 114, "symmetry": "B2", "area_percent_of_strongest": 34, "kinetic_energy_and_motion": "Ba 64%, Br 27%"}, {"frequency_cm-1": 119, "symmetry": "B1", "area_percent_of_strongest": 1, "kinetic_energy_and_motion": "Ba 77%"}, {"frequency_cm-1": 119, "symmetry": "B3", "area_percent_of_strongest": 12, "kinetic_energy_and_motion": "Ba 48%, O 32%, Br 17%"}, {"frequency_cm-1": 122, "symmetry": "B2", "area_percent_of_strongest": 9, "kinetic_energy_and_motion": "Ba 61%, O 38%"}, {"frequency_cm-1": 124, "symmetry": "A", "area_percent_of_strongest": 3, "kinetic_energy_and_motion": "Ba 68%, O 25%"}, {"frequency_cm-1": 127, "symmetry": "B3", "area_percent_of_strongest": "<1", "kinetic_energy_and_motion": "Ba 51%, O 37%"}, {"frequency_cm-1": 132, "symmetry": "B1", "area_percent_of_strongest": 1, "kinetic_energy_and_motion": "O 43%, Ba 41%"}, {"frequency_cm-1": 132, "symmetry": "B2", "area_percent_of_strongest": 5, "kinetic_energy_and_motion": "Ba 58%, O 39%"}, {"frequency_cm-1": 134, "symmetry": "B1", "area_percent_of_strongest": 3, "kinetic_energy_and_motion": "O 46%, Ba 29%, Br 18%"}, {"frequency_cm-1": 136, "symmetry": "B1", "area_percent_of_strongest": 5, "kinetic_energy_and_motion": "O 48%, Ba 46%"}, {"frequency_cm-1": 140, "symmetry": "A", "area_percent_of_strongest": 4, "kinetic_energy_and_motion": "Ba 89%"}, {"frequency_cm-1": 144, "symmetry": "B3", "area_percent_of_strongest": 33, "kinetic_energy_and_motion": "Ba 58%, O 38%"}, {"frequency_cm-1": 145, "symmetry": "B2", "area_percent_of_strongest": 75, "kinetic_energy_and_motion": "O 90%; turns BO₃ groups"}, {"frequency_cm-1": 152, "symmetry": "A", "area_percent_of_strongest": 26, "kinetic_energy_and_motion": "O 60%, Ba 31%"}, {"frequency_cm-1": 156, "symmetry": "B3", "area_percent_of_strongest": 5, "kinetic_energy_and_motion": "Br 50%, O 26%, Ba 20%"}, {"frequency_cm-1": 158, "symmetry": "B1", "area_percent_of_strongest": 5, "kinetic_energy_and_motion": "O 70%, Ba 17%; shifts BO₃ groups"}, {"frequency_cm-1": 167, "symmetry": "A", "area_percent_of_strongest": 9, "kinetic_energy_and_motion": "O 91%; turns BO₃ groups"}, {"frequency_cm-1": 167, "symmetry": "B1", "area_percent_of_strongest": 1, "kinetic_energy_and_motion": "Ba 37%, Br 33%, O 26%"}, {"frequency_cm-1": 169, "symmetry": "B3", "area_percent_of_strongest": 11, "kinetic_energy_and_motion": "O 71%, Ba 17%"}, {"frequency_cm-1": 172, "symmetry": "B1", "area_percent_of_strongest": 6, "kinetic_energy_and_motion": "O 69%, Ba 19%"}, {"frequency_cm-1": 173, "symmetry": "B2", "area_percent_of_strongest": 6, "kinetic_energy_and_motion": "O 73%, Ba 15%; shifts BO₃ groups"}, {"frequency_cm-1": 173, "symmetry": "B3", "area_percent_of_strongest": 5, "kinetic_energy_and_motion": "O 64%, Ba 20%"}, {"frequency_cm-1": 183, "symmetry": "A", "area_percent_of_strongest": 18, "kinetic_energy_and_motion": "O 79%; shifts BO₃ groups"}, {"frequency_cm-1": 184, "symmetry": "B1", "area_percent_of_strongest": 4, "kinetic_energy_and_motion": "O 85%; turns BO₃ groups"}, {"frequency_cm-1": 187, "symmetry": "B2", "area_percent_of_strongest": 13, "kinetic_energy_and_motion": "O 80%"}, {"frequency_cm-1": 189, "symmetry": "B2", "area_percent_of_strongest": 26, "kinetic_energy_and_motion": "O 89%; turns BO₃ groups"}, {"frequency_cm-1": 192, "symmetry": "B3", "area_percent_of_strongest": 5, "kinetic_energy_and_motion": "O 66%, Ba 22%"}, {"frequency_cm-1": 194, "symmetry": "B1", "area_percent_of_strongest": 4, "kinetic_energy_and_motion": "O 84%; turns BO₃ groups"}, {"frequency_cm-1": 195, "symmetry": "B2", "area_percent_of_strongest": 6, "kinetic_energy_and_motion": "O 90%; turns BO₃ groups"}, {"frequency_cm-1": 204, "symmetry": "B1", "area_percent_of_strongest": 6, "kinetic_energy_and_motion": "O 89%; turns BO₃ groups"}, {"frequency_cm-1": 205, "symmetry": "A", "area_percent_of_strongest": 12, "kinetic_energy_and_motion": "O 82%; shifts BO₃ groups"}, {"frequency_cm-1": 208, "symmetry": "A", "area_percent_of_strongest": 29, "kinetic_energy_and_motion": "O 91%; turns BO₃ groups"}, {"frequency_cm-1": 208, "symmetry": "B3", "area_percent_of_strongest": 8, "kinetic_energy_and_motion": "O 76%"}, {"frequency_cm-1": 212, "symmetry": "B1", "area_percent_of_strongest": 11, "kinetic_energy_and_motion": "O 90%"}, {"frequency_cm-1": 216, "symmetry": "B2", "area_percent_of_strongest": 3, "kinetic_energy_and_motion": "O 80%"}, {"frequency_cm-1": 216, "symmetry": "B3", "area_percent_of_strongest": 5, "kinetic_energy_and_motion": "O 85%; turns BO₃ groups"}, {"frequency_cm-1": 224, "symmetry": "A", "area_percent_of_strongest": 4, "kinetic_energy_and_motion": "O 78%; shifts BO₃ groups"}, {"frequency_cm-1": 228, "symmetry": "B2", "area_percent_of_strongest": "<1", "kinetic_energy_and_motion": "O 79%, B 19%; shifts BO₃ groups"}, {"frequency_cm-1": 230, "symmetry": "B3", "area_percent_of_strongest": 7, "kinetic_energy_and_motion": "O 86%; shifts BO₃ groups"}, {"frequency_cm-1": 239, "symmetry": "B1", "area_percent_of_strongest": 3, "kinetic_energy_and_motion": "O 83%; shifts BO₃ groups"}, {"frequency_cm-1": 255, "symmetry": "A", "area_percent_of_strongest": 100, "kinetic_energy_and_motion": "O 88%; turns BO₃ groups"}, {"frequency_cm-1": 264, "symmetry": "B2", "area_percent_of_strongest": 2, "kinetic_energy_and_motion": "O 84%; shifts BO₃ groups"}, {"frequency_cm-1": 267, "symmetry": "B1", "area_percent_of_strongest": 2, "kinetic_energy_and_motion": "O 85%; turns BO₃ groups"}, {"frequency_cm-1": 269, "symmetry": "A", "area_percent_of_strongest": 2, "kinetic_energy_and_motion": "O 97%; turns BO₃ groups"}, {"frequency_cm-1": 288, "symmetry": "B2", "area_percent_of_strongest": 4, "kinetic_energy_and_motion": "O 85%"}, {"frequency_cm-1": 294, "symmetry": "B3", "area_percent_of_strongest": 2, "kinetic_energy_and_motion": "O 85%; turns BO₃ groups"}, {"frequency_cm-1": 564, "symmetry": "A", "area_percent_of_strongest": 6, "kinetic_energy_and_motion": "O 91%; bends BO₃ groups"}, {"frequency_cm-1": 567, "symmetry": "B1", "area_percent_of_strongest": "<1", "kinetic_energy_and_motion": "O 91%; bends BO₃ groups"}, {"frequency_cm-1": 569, "symmetry": "B3", "area_percent_of_strongest": "<1", "kinetic_energy_and_motion": "O 90%; bends BO₃ groups"}, {"frequency_cm-1": 570, "symmetry": "B1", "area_percent_of_strongest": 4, "kinetic_energy_and_motion": "O 91%; bends BO₃ groups"}, {"frequency_cm-1": 572, "symmetry": "B2", "area_percent_of_strongest": "<1", "kinetic_energy_and_motion": "O 91%; bends BO₃ groups"}, {"frequency_cm-1": 578, "symmetry": "B3", "area_percent_of_strongest": "<1", "kinetic_energy_and_motion": "O 92%; bends BO₃ groups"}, {"frequency_cm-1": 579, "symmetry": "B2", "area_percent_of_strongest": "<1", "kinetic_energy_and_motion": "O 94%; bends BO₃ groups"}, {"frequency_cm-1": 580, "symmetry": "B1", "area_percent_of_strongest": 4, "kinetic_energy_and_motion": "O 93%; bends BO₃ groups"}, {"frequency_cm-1": 582, "symmetry": "B3", "area_percent_of_strongest": "<1", "kinetic_energy_and_motion": "O 92%; bends BO₃ groups"}, {"frequency_cm-1": 582, "symmetry": "B2", "area_percent_of_strongest": "<1", "kinetic_energy_and_motion": "O 94%; bends BO₃ groups"}, {"frequency_cm-1": 586, "symmetry": "A", "area_percent_of_strongest": 3, "kinetic_energy_and_motion": "O 92%; bends BO₃ groups"}, {"frequency_cm-1": 589, "symmetry": "A", "area_percent_of_strongest": "<1", "kinetic_energy_and_motion": "O 90%; bends BO₃ groups"}, {"frequency_cm-1": 750, "symmetry": "B1", "area_percent_of_strongest": 3, "kinetic_energy_and_motion": "B 80%, O 20%; bends BO₃ groups"}, {"frequency_cm-1": 750, "symmetry": "A", "area_percent_of_strongest": "<1", "kinetic_energy_and_motion": "B 80%, O 20%; bends BO₃ groups"}, {"frequency_cm-1": 755, "symmetry": "B3", "area_percent_of_strongest": "<1", "kinetic_energy_and_motion": "B 79%, O 21%; bends BO₃ groups"}, {"frequency_cm-1": 757, "symmetry": "B2", "area_percent_of_strongest": "<1", "kinetic_energy_and_motion": "B 79%, O 21%; bends BO₃ groups"}, {"frequency_cm-1": 775, "symmetry": "B1", "area_percent_of_strongest": "<1", "kinetic_energy_and_motion": "B 83%, O 17%; bends BO₃ groups"}, {"frequency_cm-1": 777, "symmetry": "B2", "area_percent_of_strongest": "<1", "kinetic_energy_and_motion": "B 83%, O 17%; bends BO₃ groups"}, {"frequency_cm-1": 899, "symmetry": "B3", "area_percent_of_strongest": "<1", "kinetic_energy_and_motion": "O 99%; stretches B–O symmetrically"}, {"frequency_cm-1": 900, "symmetry": "B1", "area_percent_of_strongest": "<1", "kinetic_energy_and_motion": "O 99%; stretches B–O symmetrically"}, {"frequency_cm-1": 900, "symmetry": "A", "area_percent_of_strongest": 68, "kinetic_energy_and_motion": "O 100%; stretches B–O symmetrically"}, {"frequency_cm-1": 901, "symmetry": "B3", "area_percent_of_strongest": "<1", "kinetic_energy_and_motion": "O 100%; stretches B–O symmetrically"}, {"frequency_cm-1": 902, "symmetry": "B2", "area_percent_of_strongest": "<1", "kinetic_energy_and_motion": "O 99%; stretches B–O symmetrically"}, {"frequency_cm-1": 905, "symmetry": "A", "area_percent_of_strongest": 2, "kinetic_energy_and_motion": "O 100%; stretches B–O symmetrically"}, {"frequency_cm-1": 1173, "symmetry": "A", "area_percent_of_strongest": 7, "kinetic_energy_and_motion": "B 74%, O 26%; stretches B–O antisymmetrically"}, {"frequency_cm-1": 1175, "symmetry": "B3", "area_percent_of_strongest": "<1", "kinetic_energy_and_motion": "B 75%, O 25%; stretches B–O antisymmetrically"}, {"frequency_cm-1": 1182, "symmetry": "B1", "area_percent_of_strongest": "<1", "kinetic_energy_and_motion": "B 74%, O 26%; stretches B–O antisymmetrically"}, {"frequency_cm-1": 1192, "symmetry": "A", "area_percent_of_strongest": 4, "kinetic_energy_and_motion": "B 75%, O 25%; stretches B–O antisymmetrically"}, {"frequency_cm-1": 1213, "symmetry": "B3", "area_percent_of_strongest": "<1", "kinetic_energy_and_motion": "B 74%, O 26%; stretches B–O antisymmetrically"}, {"frequency_cm-1": 1225, "symmetry": "B2", "area_percent_of_strongest": "<1", "kinetic_energy_and_motion": "B 73%, O 27%; stretches B–O antisymmetrically"}, {"frequency_cm-1": 1230, "symmetry": "B1", "area_percent_of_strongest": "<1", "kinetic_energy_and_motion": "B 76%, O 24%; stretches B–O antisymmetrically"}, {"frequency_cm-1": 1240, "symmetry": "B1", "area_percent_of_strongest": 1, "kinetic_energy_and_motion": "B 75%, O 25%; stretches B–O antisymmetrically"}, {"frequency_cm-1": 1244, "symmetry": "B3", "area_percent_of_strongest": 1, "kinetic_energy_and_motion": "B 75%, O 25%; stretches B–O antisymmetrically"}, {"frequency_cm-1": 1245, "symmetry": "B2", "area_percent_of_strongest": "<1", "kinetic_energy_and_motion": "B 75%, O 25%; stretches B–O antisymmetrically"}, {"frequency_cm-1": 1256, "symmetry": "A", "area_percent_of_strongest": 12, "kinetic_energy_and_motion": "B 74%, O 25%; stretches B–O antisymmetrically"}, {"frequency_cm-1": 1270, "symmetry": "B2", "area_percent_of_strongest": "<1", "kinetic_energy_and_motion": "B 74%, O 26%; stretches B–O antisymmetrically"}], "optical_modes_by_where_symmetry_allows_them": {"Raman": "24A", "Raman and infrared": "29B1 + 26B2 + 26B3"}, "mean_electronic_permittivity": 3.16}, "ground_state": {"method": "r²SCAN", "program": "dft", "energy_above_hull_meV_per_atom": 0, "magnetic_order": "none"}, "notes_on_the_results": {"notes": ["Its lines under 50 cm⁻¹ aren't counted among the strongest, in the shares or in the efficiencies. They lie close to the laser's own line, and their areas go nearly as the inverse square of an unsure frequency. As calculated, and in percent of the strongest line above 50 cm⁻¹, the area is under 1 at 46 cm⁻¹.", "The line at 145 cm⁻¹ is 75% as strong as the strongest, so the calculation's error could make them change places.", "In the vibration at 255 cm⁻¹, with the largest move of an atom taken as 0.1 Å, the first-order changes of length include −0.04 to +0.10 Å for Ba–O (2.55 to 2.97 Å long, and changing most at 2.55).", "For the three strongest lines above 50 cm⁻¹, the sites with at least 15% of the kinetic energy are: O2 (76%) in the A line at 255 cm⁻¹; O4 (66%) in the B2 line at 145 cm⁻¹; O4 (25%), O3 (24%), O2 (22%) and O5 (18%) in the A line at 900 cm⁻¹. An element's sites are numbered in the structure's order.", "Polar modes are given at their transverse frequencies, with only the Raman area that is scattered within about 15 cm⁻¹ of those. Their longitudinal and oblique waves scatter at other frequencies, up to 1315 cm⁻¹, and are left out of the lines, the total and the shares."]}, "run_times": {"this_property": ["r²SCAN DFPT Γ-point phonons, permittivity and Born charges with their ground state (36 atoms, 3×3×3 k-mesh, further k-points of its own for the field's response): 2.5 min on 16 vCPUs (AMD EPYC).", "r²SCAN DFPT Raman tensors and χ⁽²⁾ with their ground state (36 atoms, 2×2×2 k-mesh, 3×3×3 k-mesh for the density and further k-points of its own for the field's response): 2.4 min on 16 vCPUs (AMD EPYC).", "Together these used 78 vCPU-minutes."]}}